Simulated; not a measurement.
{"step": "SiH3Cl* → SiH3* + Cl*", "covered_by": "CO*, 4 in the cell, or 3.6 a nm²", "face": "CoSi₂(111)", "about": "Part of a network of reactions for the thermal atomic layer deposition of CoSi2 on itself. The slab was cut from the crystal at rev-vdW-DF2's lattice (a = 5.349 Å), and is 10.7 Å thick, with its lowest 50% of atoms held and Si outermost. In rev-vdW-DF2 it had the lowest surface energy of 18 endings of 9 low-index faces that aren't polar, each in its smallest cell, at chemical potentials midway between those of the film's equilibria with its two neighbouring solids. In rev-vdW-DF2's tests of this slab with Cl, CO and an adatom, a finer k-mesh than the energies' moved an energy of adsorption by up to 0.02 eV (1.6%), a wider cell (where the site was the same) by 0.01 eV (1.2%), and more held layers by 0.09 eV (7.5%), where the percentages are of those energies' mean size.", "method": "Plane-wave PAW DFT in our DFT code. rev-vdW-DF2 made the structures and vibrations, from starts that learned potentials proposed, and r²SCAN+rVV10, optB88-vdW and RPBE are single points on those structures. optB88-vdW is close kin to rev-vdW-DF2, so their agreement shows little. RPBE has no dispersion, so it binds large fragments too weakly, to the slab and to each other. A star marks what is adsorbed. Energies are electronic, with no zero-point energy unless they say so. PET-MAD ran with D3 dispersion. The slab is Co36Si72, with its lowest 54 atoms held, in a cell of 1.12 nm² by 30 Å, with a dipole correction. Its k-mesh is 2×2 shifted for structures and 3×3 shifted for energies, which are extrapolated from a Gaussian smearing of 0.2 eV. Each energy had a search for lower electronic states. rev-vdW-DF2's also tested for a magnet, and the other methods have spin only where it found one. In a bond or a structure the slab's atoms are marked (s) and the layer's (l), and z is from the slab's highest atom under the layer alone. Atoms count as bonded within 1.22 times the sum of their covalent radii plus 0.1 Å, and hollows of different stacking aren't told apart. Wavenumbers are with the slab held still, so by the reduced mass the stretch of a bond to one of its atoms is too low, by up to about half where that atom is much the lighter. The layer is held still too, so the stretch of a heavy atom's bond to one of its light atoms can be several times too low. The layer's copies are spectators, and whatever the equation names is added to them. Every structure has that same count, which stay whole on the slab but are arranged anew, and its energy is taken against the layer alone, as its own search arranged it, which needn't be the lowest way. What is added can squeeze the spectators into the rest of a small cell, which can cost more than on a wide face at this coverage. Only a metal atom that is added, bare or in a complex, may bond to spectators, and not if one of its ligands is their like. Any other bond to one counts as another species, and so as another step. Whether such a layer would form, or last at a process's temperature, isn't tested here. Each reactant and product is at its lowest found, in a cell of its own with the whole layer. But SiH3Cl* was sought by landing the free molecule, so a lower form may lie behind a barrier. A path may pass through such a form, and the values still count from the given one.", "the_layer_alone_in_rev-vdW-DF2": {"copies_by_their_bonds": {"C to 1 Co": 4}}, "search": "The learned potential PET-MAD began 18 scans and 40 guesses with the bonds half made, tried tops in 64 further arrangements of the spectators, and refined the lowest. DFT tried 3 of its lowest paths, and a lower one may exist. Moves between sites, of the spectators too, are taken to be faster than the step.", "known_errors": ["Against 15 barriers of small molecules on Ru, Rh, Ir and NiAl, derived from measurements (three are those of functionals that match molecular beams, one of them RPBE), the mean absolute error was 0.41 eV (46% of the mean size) in rev-vdW-DF2, 0.50 (55%) in r²SCAN+rVV10, 0.35 (39%) in optB88-vdW and 0.16 (18%) in RPBE. On average rev-vdW-DF2 put the 7 from the gas 0.56 eV (77%) too low, the 5 splittings on the surface 0.29 eV (31%) too low and the 3 recombinations 0.28 eV (22%) too high. In rev-vdW-DF2, 29 differences between them of over 0.2 eV (0.87 on average) were 58% off, and 86% had the right sign. So rev-vdW-DF2 missed our pass mark (0.2 eV and 25%, with differences under 50% off and 85% right in sign). RPBE met it. Trends between faces are barely tested. No measured case had a halogen, a precursor or a large ligand, or was on Mo or a silicide.", "That check is of clean faces. Among spectators only two values were checked, water's binding among O on Ru and CO's barrier to burning among O on Rh (with 0.44 of a layer, against the measured 0.5), and the mean absolute error was 0.18 eV (20% of the mean size) in rev-vdW-DF2, 0.33 (37%) in r²SCAN+rVV10, 0.18 (21%) in optB88-vdW and 0.27 (30%) in RPBE. These are too few for a pass.", "A lower arrangement may exist. A fragment that is no step's reactant has seldom had such a start.", "Of 161 random states and tops on covered faces, a search twice as long from another seed found one lower by over 0.1 eV for 29 (18%), by 1.12 eV at most, and only a higher one for 25. It found one for 1 of the 2 that had none.", "In 14 random cases with no spin in the narrower cells, VASP's r²SCAN+rVV10 gave the saddles' heights over their two ends within 0.008 eV of this program's on average (1.0% of their mean size), and 0.04 eV at worst."], "outcome": "The top is a saddle that was converged on DFT's forces, with a negative curvature along its mode. DFT relaxations from its two sides gave the structures before and after it. Those could stop at 0.05 eV/Å, so either may be a shelf and no true minimum.", "top_above_the_reactants_eV": {"covered": {"rev-vdW-DF2": 0.8, "r²SCAN+rVV10": 0.81, "optB88-vdW": 0.88, "RPBE": 1.09, "range": "0.29 eV, 32% of their mean size (0.08 eV without RPBE)"}, "clean": {"rev-vdW-DF2": 0.76, "r²SCAN+rVV10": 0.8, "optB88-vdW": 0.83, "RPBE": 1.0}}, "top_above_the_free_molecule_eV": {"covered": {"rev-vdW-DF2": 0.41, "r²SCAN+rVV10": 0.43, "optB88-vdW": 0.39, "RPBE": 1.29, "range": "0.90 eV, 143% of their mean size (0.04 eV without RPBE)", "signs": "agree"}, "clean": {"rev-vdW-DF2": 0.46, "r²SCAN+rVV10": 0.5, "optB88-vdW": 0.47, "RPBE": 1.14}}, "top_above_the_products_eV": {"covered": {"rev-vdW-DF2": 1.21, "r²SCAN+rVV10": 1.34, "optB88-vdW": 1.2, "RPBE": 1.29, "range": "0.14 eV, 11% of their mean size (0.14 eV without RPBE)"}, "clean": {"rev-vdW-DF2": 1.53, "r²SCAN+rVV10": 1.83, "optB88-vdW": 1.45, "RPBE": 1.46}}, "reaction_energy_eV": {"covered": {"rev-vdW-DF2": -0.41, "r²SCAN+rVV10": -0.52, "optB88-vdW": -0.31, "RPBE": -0.19, "range": "0.33 eV, 92% of their mean size (0.21 eV without RPBE)", "signs": "agree"}, "clean": {"rev-vdW-DF2": -0.78, "r²SCAN+rVV10": -1.03, "optB88-vdW": -0.62, "RPBE": -0.46}}, "rise_of_the_top_from_the_clean_face_eV": {"rev-vdW-DF2": -0.05, "r²SCAN+rVV10": -0.08, "optB88-vdW": -0.08, "RPBE": 0.15, "range": "0.23 eV, of values near zero (0.03 eV without RPBE)", "signs": "differ, but only by RPBE's"}, "rates": {"about": "By transition-state theory, at kT/h over the highest in free energy of the top and the two sides, with no tunnelling, diffusion or count of equivalent paths. Where two fragments meet, a constant is per site, and is to be multiplied by both coverages. The adsorbate's atoms vibrate harmonically on a rigid slab, with imaginary modes and those under 50 cm⁻¹ raised to that, which understates the entropy of what is loosely bound. They leave out the layer's own vibrations and the entropy of its arrangements.", "°C": [200, 300, 400], "forward": {"rev-vdW-DF2_zero_point_change_to_the_top_eV": -0.02, "rev-vdW-DF2_prefactor_over_the_top_at_300_°C_per_s": "2.5e+11", "log10_rate_constant_per_s": {"rev-vdW-DF2": [3.1, 4.6, 5.6], "r²SCAN+rVV10": [3.0, 4.4, 5.5], "optB88-vdW": [2.2, 3.8, 5.0], "RPBE": [0.0, 2.0, 3.4], "range": [3.1, 2.6, 2.2], "range_without_RPBE": [0.9, 0.8, 0.6]}}, "backward": {"rev-vdW-DF2_zero_point_change_to_the_top_eV": 0.0, "rev-vdW-DF2_prefactor_over_the_top_at_300_°C_per_s": "3.0e+12", "log10_rate_constant_per_s": {"rev-vdW-DF2": [-0.4, 1.8, 3.4], "r²SCAN+rVV10": [-1.8, 0.7, 2.4], "optB88-vdW": [-0.3, 1.9, 3.5], "RPBE": [-1.3, 1.1, 2.8], "range": [1.5, 1.2, 1.1], "range_without_RPBE": [1.5, 1.2, 1.1]}}, "from_the_gas": {"about": "Of an ideal gas that is trapped at every collision, and then either leaves or takes this step, on 15 sites a nm². It assumes a free way to where the path begins, which may be a ready hole in the layer, so the real chance may be orders of magnitude lower.", "collisions_per_site_and_s_at_10_Pa": [9900.0, 9000.0, 8300.0], "log10_chance_per_collision_if_the_way_in_is_free": {"rev-vdW-DF2": [-8.4, -7.4, -6.7], "r²SCAN+rVV10": [-8.5, -7.6, -6.9], "optB88-vdW": [-8.2, -7.3, -6.6], "RPBE": [-17.7, -15.2, -13.3], "range": [9.5, 7.9, 6.7], "range_without_RPBE": [0.3, 0.3, 0.3]}}}, "in_rev-vdW-DF2": {"apart": {"SiH3Cl*": "no bond to the slab", "Cl*": "Cl to 1 Si", "SiH3*": "Si to 1 Co and 3 Si"}, "along_the_path": {"before": {"eV_against_the_top_on_the_structures_mesh": -0.8, "parting_Si1–Cl5_Å": 2.08, "bonded": "no bond to the slab"}, "top": {"eV_against_the_top_on_the_structures_mesh": 0.0, "parting_Si1–Cl5_Å": 2.32, "bonded": "Cl to 1 Si"}, "after": {"eV_against_the_top_on_the_structures_mesh": -1.03, "parting_Si1–Cl5_Å": 3.22, "bonded": "Si to 1 Co and 2 Si; Cl to 1 Si"}}, "at_the_top": {"bonds_to_the_slab_Å": {"Cl5–Si(s)": [2.39]}, "own_bonds_Å": {"Si1–H2": 1.5, "Si1–H3": 1.49, "Si1–H4": 1.49, "Si1–Cl5": 2.32}, "bader_charge_e": -0.19, "bader_charges_e": {"Si1": 2.39, "H2": -0.64, "H3": -0.63, "H4": -0.62, "Cl5": -0.68}, "work_function_eV": {"the_layer_alone": 5.38, "with_it": 5.2}, "wavenumbers_cm-1": "208i 74 82 108 163 217 270 541 617 818 877 986 2048 2144 2165", "to_the_nearest_spectators_Å": ["Cl5–C(l) 3.29", "Si1–C(l) 3.58", "Cl5–C(l) 3.75"], "structure_Å": "Si1 0.00 0.00 2.53; H2 1.09 0.87 1.97; H3 0.55 -1.36 2.79; H4 -0.42 0.70 3.77; Cl5 -2.22 -0.66 2.34; Si(s) -2.51 -1.33 0.06; C(l) -2.59 -3.80 1.45; C(l) 3.38 -0.47 1.46; C(l) -2.51 2.98 1.44"}}, "notes": ["In RPBE the reactant lies above the free molecule at this structure, so barriers and rates from that state mean little there."], "run_times": ["a search for a fragment's layers with the learned potential PET-MAD (144 atoms): 5,457 s on 16 vCPUs (AMD EPYC).", "anneals by molecular dynamics, and relaxations with a learned potential, and not DFT (116 atoms): 148 s on one shared H100.", "relaxations with a learned potential, and not DFT (116 atoms): 1 s on one shared H100.", "rev-vdW-DF2 relaxation of a slab in our DFT code, 3 runs (116 atoms): 117 to 134 s each on 16 vCPUs (AMD EPYC).", "rev-vdW-DF2 single point on a slab in our DFT code, with a search for lower electronic states, 4 runs (116 to 121 atoms): 44 to 869 s each on 16 vCPUs (AMD EPYC, Intel Xeon).", "a search for a fragment's poses with the learned potential PET-MAD (113 atoms): 279 s on 16 vCPUs (AMD EPYC).", "a search for a step's saddles with the learned potential PET-MAD, 2 runs (113 to 121 atoms): 2,504 to 5,039 s each on 16 vCPUs (AMD EPYC, Intel Xeon).", "a search for a fragment's poses among spectators with the learned potential PET-MAD (121 atoms): 413 s on 16 vCPUs (AMD EPYC).", "rev-vdW-DF2 search for a saddle and its ends in our DFT code, with the learned potential PET-MAD choosing the steps (121 atoms): 1,227 s on 16 vCPUs (Intel Xeon).", "r²SCAN+rVV10 single point on a slab in our DFT code, with a search for lower electronic states, 2 runs (116 to 121 atoms): 522 to 807 s each on 16 vCPUs (Intel Xeon).", "optB88-vdW single point on a slab in our DFT code, with a search for lower electronic states, 2 runs (116 to 121 atoms): 93 to 160 s each on 16 vCPUs (AMD EPYC).", "RPBE single point on a slab in our DFT code, with a search for lower electronic states, 2 runs (116 to 121 atoms): 39 to 48 s each on 16 vCPUs (AMD EPYC).", "rev-vdW-DF2 force constants of an adsorbate by finite differences in our DFT code (121 atoms): 527 s on 16 vCPUs (AMD EPYC)."]}